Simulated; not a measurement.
{"formula": "PdPt2Sn6", "space_group": "P-3m1", "property": "Mössbauer parameters", "of": {"nucleus": "119Sn"}, "method": {"name": "r²SCAN", "program": "dft", "known_error": "In our tests its isomer shifts missed 27 measured ones by 0.12 mm/s on average, and its splittings were typically a quarter off, and too large for tin(II)."}, "notes": ["The parameters are for atoms at rest. Velocities are for the γ ray of 23.87 keV. The splitting has the sign of eQVzz, for the excited level's tabulated quadrupole moment Q of −132 mb (Stone, IAEA, INDC(NDS)-0833, 2021). A site's number counts its element's sites in the structure's order.", "The isomer shift is against CaSnO₃ or SnO₂, from the density at the nucleus by a straight line that is fitted to the measured shifts of 27 sites. How well it ranks similar crystals hasn't been tested.", "Spin–orbit coupling is left out, which can move the gradients at and beside Pt and Sn. In our tests it moved some heavy elements' by next to nothing, and Bi's in Bi₂Se₃ by over half."], "structure": {"cell": {"a": 4.585, "c": 11.208}, "sites": [["Pd", "1a", 0, 0, 0], ["Pt", "2d", "1/3", "2/3", 0.336], ["Sn", "2c", 0, 0, 0.2492], ["Sn", "2d", "1/3", "2/3", 0.0825], ["Sn", "2d", "1/3", "2/3", 0.5843]], "relaxed_in": "r²SCAN", "starting_structure": "a guess, made by putting other elements into another crystal's structure, and relaxing or resizing it with learned potentials"}, "values": {"sites": {"Sn1": {"isomer_shift_mm_per_s": 2.13, "quadrupole_splitting_mm_per_s": 0.07, "Vzz_1e21_V_per_m2": -0.87, "asymmetry": 0, "Vzz_axis": "along c (towards a neighbouring Pd)"}, "Sn2": {"isomer_shift_mm_per_s": 2.22, "quadrupole_splitting_mm_per_s": -0.08, "Vzz_1e21_V_per_m2": 0.91, "asymmetry": 0, "Vzz_axis": "along c (towards a neighbouring Pt)"}, "Sn3": {"isomer_shift_mm_per_s": 2.02, "quadrupole_splitting_mm_per_s": 0.01}}, "mean_isomer_shift_mm_per_s": 2.12}, "ground_state": {"method": "r²SCAN", "program": "dft", "energy_above_hull_meV_per_atom": 1, "magnetic_order": "none"}, "notes_on_the_results": {"notes": ["At Sn1, a coarser mesh of k-points changes the quadrupole splitting by 0.01 mm/s.", "At Sn2, a coarser mesh of k-points changes the quadrupole splitting by 0.01 mm/s.", "At Sn3, a coarser mesh of k-points changes the quadrupole splitting by 0.01 mm/s.", "So its gradient, in 10²¹ V/m², isn't given as a value: Vzz = −0.080 along c (towards a neighbouring Pt) and η = 0.", "By Löwdin's projections, Sn1's valence shell holds 1.49 s and 2.53 p electrons, of which the p orbital along the axis of Vzz holds 0.85 electrons, and the two across it 0.84 each on average; Sn2's valence shell holds 1.50 s and 2.51 p electrons, of which the p orbital along the axis of Vzz holds 0.84 electrons, and the two across it 0.84 each on average; Sn3's valence shell holds 1.47 s and 2.53 p electrons, of which the p orbital along the axis of Vzz holds 0.84 electrons, and the two across it 0.84 each on average. These counts move charge from anions to cations, so they compare only between sites with like neighbours, and to about 0.03 electron. In our tests an imbalance of under 0.2 electron followed the gradient poorly. In a few test crystals an s electron was worth about +3.6 mm/s of shift, and a p electron −0.4."]}, "run_times": {"this_property": ["r²SCAN single point with electric field gradients, 2 runs (9 atoms): 9 s (1,125 k-points) and 14 s (1,944 k-points) on 16 vCPUs (AMD EPYC).", "r²SCAN single point (9 atoms, 605 k-points): 30 s on 4 vCPUs (AMD EPYC).", "Together these used 8.1 vCPU-minutes."]}}